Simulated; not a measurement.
{"formula": "Bi3SbO7", "space_group": "P-1", "property": "point defect", "of": {"defect": "interstitial Sb"}, "method": {"name": "HSE06 supercell at one k-point, with the atoms held where r²SCAN left them after a search in PBEsol, and corrected for its size", "program": "VASP 6.6.1, with our DFT code for the band gap and the permittivities, and pydefect 0.10.1 for the correction"}, "notes": ["Charges from +3 to +1 were calculated, in a supercell of 66 atoms whose images lie 10.0 Å apart. There, at one mean-value k-point, away from Γ, VASP relaxed twelve defect structures with PBEsol, and then, with r²SCAN, the best at each charge that the defect held. A relaxation stops, often at its first step in the second functional, once it is predicted to gain under 4 meV more in the first or 8 meV in the second, and that gain is counted. One that runs out of steps may have up to 50 meV left. The size correction (after Kumagai and Oba) uses a static permittivity of 18 to 54 by axis.", "The search stops at a charge of +3, though the defect has more electrons to lose. So a level may be missing where the Fermi level is low.", "Only its likeliest places were calculated, so a lower one may have been missed. Only the nearest neighbours are listed, so longer bonds may be left out.", "In such a compound of Bi, HSE06's gap may be too wide as well as too narrow, and the levels' depths err with it.", "The remaining notes are on the crystal's structure and ground state.", "With spin–orbit coupling a gap in r²SCAN is usually too narrow, so it needn't be nearer the real one than the gap without."], "structure": {"cell": {"a": 6.643, "b": 7.032, "c": 7.62, "alpha": 73.5, "beta": 89.24, "gamma": 75.84}, "sites": [["Bi", "2i", 0.2611, 0.543, 0.3678], ["Bi", "2i", 0.2647, 0.4962, 0.8777], ["Bi", "2i", 0.4883, 0.009, 0.2557], ["Sb", "1a", 0, 0, 0], ["Sb", "1b", 0, 0, 0.5], ["O", "2i", 0.0942, 0.9279, 0.2687], ["O", "2i", 0.1118, 0.7026, 0.6189], ["O", "2i", 0.1141, 0.7017, 0.0355], ["O", "2i", 0.2738, 0.0576, 0.524], ["O", "2i", 0.2741, 0.0499, 0.9424], ["O", "2i", 0.4703, 0.3775, 0.1839], ["O", "2i", 0.4722, 0.3381, 0.6371]], "relaxed_in": "r²SCAN", "starting_structure": "a measured one from the Crystallography Open Database"}, "values": {"host_band_gap_eV": 3.53, "stable_charges": null, "transition_levels": [{"charges": "+3/+1", "above_valence_band_eV": 2.5, "below_conduction_band_eV": 1.03}, {"charges": "+1/0", "above_valence_band_eV": null, "below_conduction_band_eV": null}]}, "ground_state": {"method": "r²SCAN", "program": "our DFT code", "energy_above_hull_meV_per_atom": 0, "magnetic_order": "none"}, "notes_on_the_results": {"notes": ["VASP then ran HSE06 on four of the defect's structures and on the perfect cell, with the atoms held. Those are the states that were stable in r²SCAN or might become so, and the hybrid hasn't tested any other charge. The valence-band top is the perfect cell's highest level, moved by r²SCAN's step from its k-point to the true top, and the gap of 3.5 eV is HSE06's by our DFT code. These values leave out spin–orbit coupling, which narrows the ground state's gap by 0.25 eV.", "The study in r²SCAN has these doubts. A separate search, for the crystal's doping limits, found this defect lower, with a formation energy at the valence-band top of −4.83 eV at a charge of +5. So which charges are stable isn't settled, nor is any level or energy that this undercuts. No charge more negative than +1 was calculated. The defect may rearrange again to take more carriers, so which of those are stable isn't known. The hybrid ran only on its structures, so a level beside a charge of +5 and 0 isn't settled here either.", "As the Fermi level rises through the gap, the defect's charge seems to go from +3 to +1, then 0. (+3/+1) lies 2.50 eV above the valence-band top and 1.03 eV below the conduction-band bottom. It takes more than one electron at once (negative U), and there the charge +2 lies 0.26 eV higher. (+1/0) isn't settled: at a charge of 0, its electron might trap itself in so polar a crystal, and no distortion that would trap it was calculated. It isn't known whether the defect can turn negative.", "Counting from the valence-band top, the study from r²SCAN's energies, in the same gap, has (+3/+1) at 2.43 eV; (+1/0) not settled. Not all of that study's levels are settled.", "At a charge of +3, it has 4 O at 1.98 to 2.24 Å. At a charge of +1, it has 3 O at 2.02 to 2.15 Å, and one Bi atom has moved 1.5 Å away from it.", "The remaining notes are on the crystal's structure and ground state.", "Without spin–orbit coupling, a wide gap in r²SCAN of an oxide of Bi is typically within about 10% of the measured edge of absorption."], "on_the_method": {"known_error": "This sort of defect wasn't checked systematically, but donors' levels deeper than 0.1 eV were 0.3 eV from measured ones on average, and anion vacancies' 0.5 eV."}}, "run_times": {"this_property": ["Our DFT code, r²SCAN single point (22 atoms, 36 k-points): 13 s on 4 vCPUs (Intel Xeon 6975P-C).", "Our DFT code, HSE06 single point with band energies (22 atoms, 36 k-points, bands at 3 k-points): 4.4 min on 16 vCPUs (AMD EPYC).", "Our DFT code, r²SCAN single point with band energies (22 atoms, 60 k-points, bands at 4 k-points): 10 s on 16 vCPUs (AMD EPYC).", "Our DFT code, r²SCAN DFPT Γ-point phonons, permittivity and Born charges with their ground state (22 atoms, 48 k-points, further k-points of its own for the field's response): 2.1 min on 16 vCPUs (AMD EPYC).", "pydefect, finite-size charge corrections, 26 runs: 2 to 6 s each on 4 vCPUs (AMD EPYC), summing to 76 s.", "Its runs, timed or not, include those on the perfect crystal, and the semilocal search for the defect's structures."]}}